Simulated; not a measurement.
{"material": "amorphous SiO₂/largely crystalline HfO₂ with an oxide layer of 75% Tm and 25% C", "family": "dipole layers between amorphous silica and largely crystalline hafnia", "design": {"dopant": "Tm", "codopant": "C", "share": 25}, "added_cations_1e14_per_cm2": {"C": 1.81, "Tm": 5.44}, "method": "Learned potentials made this structure. NEP89 quenched the two films, and PET-MAD relaxed them, and then, with every mass set to 25 u, melted the middle of the stack at 5000 K, held it at 3200 K for 4.5 ps, cooled it to 1400 K in 9 ps and then to 100 K, and relaxed it. r²SCAN in our DFT code at 500 eV (PAW, Γ point, dipole correction) then relaxed it for up to 12 steps, towards 0.12 eV/Å. Atoms tagged 0 stayed where the potentials put them, and those tagged 2 moved as one body. The undoped stacks' and crystalline oxides' values were calculated beforehand in our DFT code, with the same PAW files. A threshold shift is the vacuum step of a blank, which is the same stack with a layer of HfO₂, less this stack's. The learned potential is poor for open 4f shells, so it melted Lu in place of Tm, and only the DFT relaxation tells the two apart. There Tm is trivalent, with its 4f electrons held in the core, so their levels are left out of the gap. In trials with C alone, no chain of bonds joined the silica to the hafnia in 12 of 16 cells. The shift of such a cell is that of two separate faces with the oxide between them, and not of a bonded gate stack. About half of the carbon was free CO₂.", "check_against_measurements": "This method missed its check: for six elements, differences between mean shifts were 0.32 V off, where 0.25 was allowed and predicting no change gives 0.44. That supports a large change's direction, and not its size. The other quantities are unchecked. No measured shift was compared for C. No measured shift was compared for Tm.", "limits": "There is no silicon channel, gate metal or fixed charge, and the layer was put at the interface by hand. The potentials have no explicit long-range electrostatics. PET-MAD's energies favour large dipoles more than r²SCAN's do, so it probably exaggerates differences between layers. The slab's free faces can set its gap. The melt's height is fixed by an assumed volume for each oxide, which the added thickness mostly repeats.", "note": "This is one small glass. Its step scatters from glass to glass by 0.6 to 1.2 V, depending on the layer, so only the mean of many is a prediction. A state's shares are as our DFT code divides it among the atoms, and another division would give other shares.", "caution": "Some of these results are doubtful; see the notes after them.", "zero_of_the_shifts": "The blank only adds HfO₂ to HfO₂, which should shift nothing, yet its vacuum step lies 0.26 ± 0.05 V from that of the stack with no layer, for an unknown cause. So the zero of these shifts is unsure by about that much, and those from the blank were mostly more negative than the measured ones.", "threshold_shift_of_all_cells_V": {"mean": -0.318, "standard_error": 0.092, "cells": 124, "mean_from_the_stack_with_no_layer": -0.047}, "r2SCAN": {"vacuum_step_hafnia_less_silica_eV": -1.766, "slab_gap_eV": 3.883, "highest_filled_state_shares": {"O": 0.95, "Si": 0.03, "Hf": 0.0, "Tm": 0.01, "C": 0.0}, "lowest_empty_state_shares": {"O": 0.41, "Si": 0.0, "Hf": 0.58, "Tm": 0.01, "C": 0.0}, "threshold_shift_V": 0.427, "largest_force_left_eV_per_angstrom": 0.216, "dopants": {"C": {"effective_coordination_number": 2.46, "oxygen_bond_angstrom": 1.223, "share_of_its_oxygens_on_Si": 0.0, "share_of_its_oxygens_on_Hf": 0.0}, "Tm": {"effective_coordination_number": 5.33, "oxygen_bond_angstrom": 2.214, "share_of_its_oxygens_on_Si": 0.5, "share_of_its_oxygens_on_Hf": 0.5}}, "Si_O_Si_bridges": 41, "oxygens_on_one_Si": 14, "O_O_bonds": 0}, "structure_from_the_learned_potentials": {"cell_angstrom": [10.5, 10.5, 30.0], "elements": "O Si O O O O Si O O O Si O O O Si O O Si O Si O Si O O O Si O Si Si O Si Si O O O O Si O O O O O Si O O O O O Si Si Si Si O O O O O O O O Si O O Si Si Si O O Si O Si O Hf O O O Hf Hf Hf O O O Hf Hf O O O Hf Hf O O Hf O O O O Hf O O Hf Hf Hf O O O O O O Hf O Hf O O O O O Hf O Hf Hf O Hf O Hf O O O O O O Hf O Hf O O O O O Hf Hf O O O O O Tm O O O O Tm C C O Tm Tm O Tm O O O O O Tm O", "tags": "101011110110010110111010100010111101110000100001001010100100000101101100222222211122122112121111122112221122211121212121212121212211221212111211111111111111111111111", "positions_angstrom": [[6.902, 2.315, 13.716], [9.276, 6.598, 9.091], [1.187, 10.215, 10.304], [2.996, 5.014, 5.374], [9.07, 2.241, 10.752], [10.433, 8.765, 12.165], [10.015, 2.274, 12.075], [0.861, 6.341, 17.287], [1.563, 6.036, 7.105], [8.405, 6.338, 10.487], [0.771, 7.823, 16.552], [9.256, 2.443, 7.659], [2.486, 1.594, 9.098], [10.288, 0.709, 12.481], [8.118, 1.306, 7.548], [9.055, 10.211, 10.359], [2.827, 5.141, 15.019], [5.619, 5.34, 8.645], [3.822, 2.444, 13.273], [2.701, 0.312, 10.132], [9.324, 3.154, 13.227], [3.418, 9.474, 7.628], [2.972, 0.194, 14.484], [8.483, 7.932, 8.573], [5.266, 0.215, 13.361], [4.455, 5.193, 6.077], [5.246, 6.572, 5.715], [1.819, 4.564, 6.441], [6.753, 0.766, 13.166], [4.248, 5.209, 7.735], [3.761, 0.841, 13.224], [1.184, 4.06, 10.411], [4.191, 7.372, 14.671], [0.123, 5.17, 10.9], [0.328, 7.123, 9.037], [6.774, 6.576, 12.54], [10.407, 10.087, 11.254], [2.672, 4.397, 10.836], [0.644, 3.569, 8.946], [4.739, 2.2, 7.791], [10.146, 8.079, 6.663], [4.772, 8.794, 7.052], [7.081, 5.665, 11.22], [6.522, 4.073, 8.126], [7.016, 1.912, 6.514], [3.622, 9.763, 9.231], [6.17, 6.789, 8.173], [6.976, 0.866, 11.55], [5.922, 2.996, 7.035], [5.887, 7.631, 6.799], [8.051, 1.011, 10.387], [8.675, 8.676, 7.147], [3.262, 0.495, 11.637], [8.685, 10.321, 7.196], [0.948, 2.87, 11.634], [0.257, 4.085, 6.338], [2.465, 3.141, 6.963], [9.106, 7.006, 13.664], [2.119, 8.528, 7.481], [7.323, 1.287, 8.962], [10.026, 3.853, 7.792], [3.101, 0.407, 6.895], [5.366, 3.873, 5.775], [7.593, 6.446, 13.967], [0.922, 7.451, 7.544], [7.754, 3.606, 13.294], [7.384, 4.188, 11.819], [9.201, 5.213, 8.192], [2.758, 6.677, 14.467], [5.78, 5.466, 10.254], [3.167, 1.871, 7.643], [7.318, 8.254, 6.309], [9.646, 2.433, 23.096], [8.291, 9.436, 24.557], [3.04, 5.932, 24.567], [8.29, 5.932, 24.558], [9.658, 5.931, 23.09], [6.989, 4.18, 24.196], [9.658, 9.434, 23.088], [9.593, 7.702, 19.002], [4.599, 5.931, 17.13], [6.862, 9.29, 20.44], [1.744, 7.682, 24.197], [6.996, 7.683, 24.188], [9.378, 5.883, 20.916], [8.232, 0.696, 22.606], [5.841, 2.434, 24.625], [7.888, 4.202, 20.48], [8.112, 7.693, 20.461], [2.982, 4.175, 22.616], [1.491, 2.368, 20.766], [1.736, 0.684, 24.204], [9.246, 4.12, 18.964], [4.124, 9.538, 20.886], [6.882, 6.08, 20.491], [6.36, 7.652, 18.333], [5.276, 9.434, 19.009], [0.588, 2.433, 24.626], [5.511, 4.18, 22.812], [5.343, 2.422, 19.353], [0.079, 2.41, 19.344], [4.406, 5.933, 23.094], [0.262, 4.18, 22.813], [5.85, 5.938, 24.616], [1.232, 4.05, 18.689], [9.325, 2.431, 20.944], [2.995, 7.685, 22.612], [5.51, 0.687, 22.812], [4.394, 2.434, 23.103], [9.282, 0.718, 18.962], [0.075, 9.612, 19.108], [4.134, 5.931, 20.903], [5.852, 9.431, 24.618], [3.961, 4.027, 18.807], [5.521, 7.684, 22.8], [2.496, 2.445, 16.381], [6.989, 0.685, 24.195], [6.447, 0.736, 18.926], [4.406, 9.434, 23.096], [2.696, 0.699, 20.432], [3.032, 2.436, 24.585], [2.814, 7.714, 20.578], [8.233, 4.174, 22.608], [5.289, 5.935, 19.1], [0.599, 5.936, 24.621], [3.92, 0.745, 18.79], [3.04, 9.436, 24.568], [6.811, 2.418, 20.786], [0.262, 0.687, 22.813], [2.981, 0.696, 22.617], [5.355, 7.584, 16.268], [6.986, 7.316, 15.167], [1.738, 4.18, 24.203], [8.283, 2.434, 24.576], [1.543, 6.183, 20.244], [0.273, 7.683, 22.803], [6.438, 4.138, 18.984], [8.246, 7.685, 22.603], [7.888, 0.646, 20.461], [10.486, 5.767, 19.072], [9.374, 9.483, 20.916], [0.598, 9.43, 24.619], [4.687, 9.37, 16.975], [1.718, 7.688, 15.24], [7.799, 10.29, 13.88], [2.745, 4.577, 17.053], [4.022, 8.028, 11.619], [1.223, 2.872, 14.555], [3.975, 7.722, 19.044], [4.101, 2.342, 20.933], [2.786, 0.103, 16.601], [1.457, 2.144, 15.546], [5.024, 8.381, 11.158], [1.289, 0.8, 18.826], [2.527, 3.948, 13.012], [2.65, 4.195, 20.489], [6.028, 8.711, 10.686], [9.448, 9.173, 14.176], [7.627, 4.847, 14.334], [2.06, 6.347, 13.03], [0.808, 1.103, 15.883], [9.887, 8.468, 16.081], [1.412, 8.968, 17.565], [0.178, 6.688, 12.227], [1.558, 9.344, 20.455]]}, "structure_after_r2SCAN": {"cell_angstrom": [10.5, 10.5, 30.0], "elements": "O Si O O O O Si O O O Si O O O Si O O Si O Si O Si O O O Si O Si Si O Si Si O O O O Si O O O O O Si O O O O O Si Si Si Si O O O O O O O O Si O O Si Si Si O O Si O Si O Hf O O O Hf Hf Hf O O O Hf Hf O O O Hf Hf O O Hf O O O O Hf O O Hf Hf Hf O O O O O O Hf O Hf O O O O O Hf O Hf Hf O Hf O Hf O O O O O O Hf O Hf O O O O O Hf Hf O O O O O Tm O O O O Tm C C O Tm Tm O Tm O O O O O Tm O", "tags": "101011110110010110111010100010111101110000100001001010100100000101101100222222211122122112121111122112221122211121212121212121212211221212111211111111111111111111111", "positions_angstrom": [[6.881, 2.396, 13.741], [9.276, 6.598, 9.091], [1.214, 10.215, 10.292], [2.996, 5.014, 5.374], [9.084, 2.292, 10.709], [10.393, 8.837, 12.138], [10.031, 2.331, 12.027], [0.492, 6.072, 16.758], [1.563, 6.036, 7.105], [8.421, 6.365, 10.505], [0.605, 7.634, 16.283], [9.256, 2.443, 7.659], [2.486, 1.594, 9.098], [10.307, 0.76, 12.415], [8.118, 1.306, 7.548], [9.067, 10.263, 10.302], [2.461, 5.162, 14.668], [5.619, 5.34, 8.645], [3.852, 2.41, 13.303], [2.721, 0.318, 10.109], [9.307, 3.181, 13.18], [3.418, 9.474, 7.628], [2.928, 0.047, 14.274], [8.483, 7.932, 8.573], [5.33, 0.228, 13.363], [4.455, 5.193, 6.077], [5.246, 6.572, 5.715], [1.819, 4.564, 6.441], [6.798, 0.84, 13.188], [4.248, 5.209, 7.735], [3.809, 0.804, 13.158], [1.183, 4.108, 10.356], [3.866, 7.377, 14.443], [0.102, 5.173, 10.862], [0.328, 7.123, 9.037], [6.799, 6.629, 12.506], [10.408, 10.127, 11.196], [2.703, 4.385, 10.687], [0.644, 3.569, 8.946], [4.739, 2.2, 7.791], [10.146, 8.079, 6.663], [4.772, 8.794, 7.052], [7.077, 5.691, 11.211], [6.522, 4.073, 8.126], [7.016, 1.912, 6.514], [3.622, 9.763, 9.231], [6.17, 6.789, 8.173], [7.023, 0.938, 11.575], [5.922, 2.996, 7.035], [5.887, 7.631, 6.799], [8.063, 1.057, 10.38], [8.675, 8.676, 7.147], [3.348, 0.534, 11.57], [8.685, 10.321, 7.196], [0.965, 2.905, 11.56], [0.257, 4.085, 6.338], [2.465, 3.141, 6.963], [9.067, 7.212, 13.782], [2.119, 8.528, 7.481], [7.323, 1.287, 8.962], [10.026, 3.853, 7.792], [3.101, 0.407, 6.895], [5.366, 3.873, 5.775], [7.597, 6.545, 13.95], [0.922, 7.451, 7.544], [7.755, 3.662, 13.281], [7.365, 4.214, 11.803], [9.201, 5.213, 8.192], [2.468, 6.7, 14.106], [5.783, 5.492, 10.25], [3.167, 1.871, 7.643], [7.318, 8.254, 6.309], [9.166, 2.118, 22.542], [7.811, 9.122, 24.002], [2.56, 5.618, 24.012], [7.811, 5.618, 24.003], [9.179, 5.617, 22.535], [6.509, 3.866, 23.641], [9.179, 9.12, 22.533], [9.142, 7.343, 18.467], [4.28, 5.652, 16.719], [6.423, 9.042, 20.079], [1.264, 7.368, 23.642], [6.516, 7.369, 23.633], [8.935, 5.543, 20.348], [7.752, 0.382, 22.052], [5.361, 2.12, 24.07], [7.475, 3.873, 19.942], [7.599, 7.376, 19.851], [2.503, 3.861, 22.061], [1.004, 2.038, 20.187], [1.256, 0.37, 23.649], [8.816, 3.791, 18.396], [3.636, 9.244, 20.382], [6.434, 5.703, 20.08], [6.11, 7.366, 18.097], [4.902, 9.16, 18.677], [0.108, 2.118, 24.071], [5.032, 3.866, 22.257], [4.926, 2.119, 18.878], [-0.366, 2.09, 18.744], [3.926, 5.619, 22.539], [-0.217, 3.866, 22.259], [5.371, 5.624, 24.062], [0.803, 3.747, 18.127], [8.878, 2.106, 20.369], [2.515, 7.371, 22.057], [5.03, 0.372, 22.257], [3.914, 2.12, 22.548], [8.855, 0.42, 18.365], [-0.389, 9.28, 18.462], [3.643, 5.598, 20.398], [5.372, 9.117, 24.063], [3.553, 3.748, 18.332], [5.041, 7.37, 22.245], [2.131, 2.096, 16.099], [6.509, 0.371, 23.64], [6.042, 0.438, 18.451], [3.926, 9.12, 22.541], [2.198, 0.384, 19.909], [2.552, 2.121, 24.03], [2.333, 7.443, 20.0], [7.753, 3.86, 22.053], [4.872, 5.579, 18.707], [0.119, 5.622, 24.066], [3.514, 0.456, 18.338], [2.56, 9.122, 24.013], [6.362, 2.114, 20.301], [-0.218, 0.373, 22.258], [2.501, 0.382, 22.062], [5.055, 7.361, 16.014], [6.776, 7.261, 15.11], [1.258, 3.866, 23.648], [7.803, 2.12, 24.021], [1.105, 5.885, 19.659], [-0.207, 7.369, 22.248], [6.031, 3.812, 18.471], [7.766, 7.371, 22.048], [7.497, 0.355, 19.926], [10.024, 5.456, 18.521], [8.926, 9.18, 20.291], [0.118, 9.116, 24.064], [4.456, 9.149, 16.661], [1.272, 7.662, 14.79], [7.913, 10.435, 13.901], [2.356, 4.304, 16.598], [4.207, 8.068, 11.543], [1.122, 2.648, 14.203], [3.682, 7.397, 18.607], [3.625, 2.048, 20.409], [2.57, -0.172, 16.36], [1.238, 1.834, 15.139], [5.183, 8.464, 11.06], [0.869, 0.466, 18.204], [2.576, 3.895, 12.803], [2.173, 3.883, 19.96], [6.17, 8.835, 10.572], [9.716, 9.564, 14.18], [7.703, 4.932, 14.287], [1.966, 6.425, 12.619], [0.551, 0.751, 15.299], [9.842, 8.684, 16.237], [1.502, 8.477, 17.359], [-0.042, 6.744, 12.166], [1.079, 9.065, 19.929]]}, "notes_on_the_results": {"known_limit": "Where our DFT code holds a lanthanide's 4f shell in the core, it uses pslibrary's PAW files with an added f projector. That projector was set by agreement with VASP, so a repeat in VASP isn't wholly independent. "}, "run_times": ["melt and quench of 2 cells with the learned potential PET-MAD, 64 runs (165 atoms): 2,733 to 6,020 s each on 4 vCPUs (AMD EPYC).", "r²SCAN relaxation in our DFT code, 126 runs (165 atoms): 150 to 1,183 s each on 16 vCPUs (AMD EPYC, Intel Xeon).", "HSE06 single point in our DFT code, 4 runs (165 atoms): 540 to 1,807 s each on 16 vCPUs (AMD EPYC, Intel Xeon)."]}